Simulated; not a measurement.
{"formula": "PbSe2", "space_group": "Pa-3", "property": "Seebeck coefficient against doping and temperature", "of": {"carriers": "electrons"}, "method": {"name": "Boltzmann equation at a constant relaxation time, on HSE06's bands with spin–orbit coupling, as our own script fitted them to its levels and r²SCAN's", "program": "The DFT code and BoltzTraP2 26.3.1", "known_error": "In our tests on five undoped semimetals at 300 K, it had the wrong sign in two, and missed the measured coefficients by 8 to 79 μV/K, while it gave another, Fe₂VAl, a false gap of about 1 eV. In later tests with the DFT code on ScAs and WSi₂, whose bands overlap by over 1 eV, it had the right signs, and missed their small coefficients by up to 7 μV/K. In our tests on 16 doped crystals with gaps under 1 eV in r²SCAN, it missed 66 measured coefficients by 20 μV/K in the median, and nine in ten by under 70."}, "notes": ["BoltzTraP2 interpolated the bands from 49 k-points that symmetry leaves distinct, and misses further points near the edges by about 2 meV.", "Each mass is that of one parabolic band with as many electrons and the same conductivity or Seebeck coefficient. Those are of the electrons alone, and count the undoped crystal's own among them.", "While one sign of carrier conducts, the coefficient depends on how the relaxation time changes with energy, and not on its length. The second set of values has scattering in proportion to the density of states, which in doped crystals missed measurements by more, nearly always falling short, and sometimes had the wrong sign.", "The highest power factor is sought among the dopings of 10¹⁷ to 10²¹ per cm³ that give the coefficient the carriers' own sign, and leave the Fermi level within 0.5 eV of the gap.", "Doping only moves the Fermi level in the static crystal's bands, which is crude at 10²¹ per cm³. Phonon drag and polarons are left out, and whether the crystal can be so doped or so heated isn't calculated.", "The remaining notes are on the crystal's structure and ground state.", "The ground state's two gaps alone don't show whether spin–orbit coupling has inverted the bands.", "Without spin–orbit coupling, the gap in r²SCAN+rVV10 of a compound of Pb, Bi or Po can be far wider than the real one, as it is in PbTe and Bi₂Te₃.", "With spin–orbit coupling a gap in r²SCAN+rVV10 is usually too narrow, unless the bands are inverted, so it needn't be nearer the real one than the gap without."], "caution": "Some of these results are doubtful; see the notes after them.", "structure": {"cell": {"a": 7.179}, "sites": [["Pb", "4a", 0, 0, 0], ["Se", "8c", 0.4048, 0.4048, 0.4048]], "relaxed_in": "r²SCAN+rVV10", "starting_structure": "a calculated one from the Open Quantum Materials Database"}, "values": {"net_doping_per_cm3": [1e+18, 1e+19, 1e+20, 1e+21], "seebeck_coefficient_microvolt_per_K": {"300 K": [-205, -81, -99, -81], "600 K": [-285, -214, -175, -119], "900 K": [78, -235, -246, -143]}, "seebeck_coefficient_with_scattering_by_density_of_states_microvolt_per_K": {"300 K": [-136, -19, 52, 70], "600 K": [-229, -87, 13, 96], "900 K": [-51, -147, -44, 66]}, "conductivity_over_relaxation_time_1e18_per_ohm_m_s": {"300 K": [0.22, 1.6, 6.4, 30], "600 K": [0.15, 0.99, 4.9, 24], "900 K": [0.46, 0.6, 3.5, 20]}, "undoped_seebeck_coefficient_microvolt_per_K": {"300 K": -134, "600 K": 19, "900 K": 128}, "undoped_seebeck_coefficient_with_scattering_by_density_of_states_microvolt_per_K": {"300 K": -463, "600 K": -192, "900 K": -20}, "undoped_conductivity_over_relaxation_time_1e18_per_ohm_m_s": {"300 K": 0.0013, "600 K": 0.079, "900 K": 0.48}, "undoped_carriers_of_each_sign_per_cm3": {"300 K": 3500000000000000.0, "600 K": 3.2e+17, "900 K": 3.1e+18}, "fermi_level_above_the_conduction_band_bottom_eV": {"300 K": [0.02, 0.13, 0.29, 0.39], "600 K": [-0.07, 0.06, 0.21, 0.37], "900 K": [-0.15, -0.06, 0.12, 0.33]}, "conductivity_mass_in_electron_masses": {"300 K": [0.13, 0.18, 0.44, 0.93], "600 K": [0.23, 0.29, 0.58, 1.2], "900 K": [0.57, 0.6, 0.82, 1.4]}, "seebeck_mass_in_electron_masses": {"300 K": [0.1, 0.13, 0.77, 2.8], "600 K": [0.19, 0.25, 0.83, 2.2], "900 K": [0.59, 0.64, 1.0, 1.9]}, "highest_power_factor_over_relaxation_time_1e10_W_per_m_K2_s": {"300 K": 23, "600 K": 35, "900 K": 42}, "doping_at_that_power_factor_per_cm3": {"300 K": 6e+20, "600 K": 8e+20, "900 K": 8e+20}, "seebeck_coefficient_at_that_power_factor_microvolt_per_K": {"300 K": -103, "600 K": -133, "900 K": -154}, "gap_of_these_bands_eV": 0.32}, "ground_state": {"method": "r²SCAN+rVV10", "program": "dft", "energy_above_hull_meV_per_atom": 67, "magnetic_order": "none"}, "notes_on_the_results": {"notes": ["The bands are r²SCAN's, corrected by a fit to HSE06's own levels at 34 k-points. Near the edges the fit misses a point that is left out of it by about 4 meV, on average.", "The bands have a gap of 0.32 eV, against a gap of 0.12 eV in r²SCAN with spin–orbit coupling.", "Within 0.3 eV of their bottom, the conduction bands have minima at Γ (one valley).", "The undoped crystal's own electrons and holes change the coefficient by 10 μV/K or more up to 10¹⁸ per cm³ at 600 K and up to 10¹⁹ at 900 K, and the second set's often at heavier doping and lower temperature too. Those values, of which some even have their sign reversed, hang on the gap, and on giving electrons and holes the same relaxation time.", "The undoped values hang on the gap, and the coefficient above all on the assumption that electrons and holes have the same relaxation time. At 600 and 900 K the two sets disagree even in its sign, so the bands alone don't settle it. At 300 K they hold only for a perfect crystal, since a real one's defects can outnumber so few carriers.", "The remaining notes are on the crystal's structure and ground state.", "Another structure of this formula, one from the Materials Project in space group I4/mcm, lies 37 meV per atom below the crystal."]}, "run_times": {"this_property": ["r²SCAN single point, 2 runs (12 atoms): 8 s (32 k-points) and 10 s (108 k-points) on 4 vCPUs (AMD EPYC).", "r²SCAN single point with band energies, 3 runs (12 atoms, 54 k-points): from 10 s (bands at 7 k-points) to 17 s (bands at 36 k-points) on 4 vCPUs (AMD EPYC), summing to 40 s.", "r²SCAN+SOC single point with band energies, 7 runs (12 atoms, 54 k-points): from 7 s (bands at 5 k-points) to 34 s (bands at 50 k-points) on 16 vCPUs (AMD EPYC), summing to 1.8 min.", "Gaussian-process model of a hybrid's correction to the bands, 3 runs: 1 s each on 4 vCPUs (AMD EPYC), summing to 3 s.", "HSE06+SOC single point with band energies, 5 runs (12 atoms, 3×3×3 k-mesh, bands at 6 k-points, light settings): 73 s to 1.9 min each on 32 vCPUs (AMD EPYC), summing to 8.0 min.", "BoltzTraP2, band interpolation and Boltzmann transport (12 atoms, 8 bands, 49 irreducible k-points): 3 s on 4 vCPUs (AMD EPYC).", "BoltzTraP2, band interpolation and search for valleys (12 atoms, 8 bands, 49 irreducible k-points): 3 s on 4 vCPUs (AMD EPYC).", "Together these used 4.8 vCPU-hours."]}}